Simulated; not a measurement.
{"formula": "Cs3NiF7", "space_group": "P4/mbm", "property": "lattice thermal conductivity", "of": {"temperature_K": 600}, "method": {"name": "the phonons' Boltzmann equation with three-phonon, four-phonon and isotope scattering, and wave-like tunnelling between branches, on forces from r²SCAN+U", "program": "The DFT code, phono3py 4.13 and FourPhonon 1.3, with our own scripts for the force constants", "known_error": "In our tests near 300 K, some in PBEsol, crystals that were too anharmonic for this method or had imaginary modes came out at 0.3 to 4 times the measured value."}, "notes": ["An element's sites are numbered in the order in which the structure lists them.", "Wavevectors q are in the reciprocal axes of the conventional cell.", "The remaining notes are on the crystal's structure and ground state.", "In a compound of low-spin Fe, Co or Ni without moments, the gap in r²SCAN+U can be too wide as well as too narrow."], "caution": "Some of these results are doubtful; see the notes after them.", "structure": {"cell": {"a": 8.281, "c": 6.197}, "sites": [["Cs", "2a", 0, 0, 0], ["Cs", "4h", 0.1915, 0.6915, 0.5], ["Ni", "2d", 0, 0.5, 0], ["F", "2b", 0, 0, 0.5], ["F", "4g", 0.1519, 0.6519, 0], ["F", "8k", 0.3927, 0.8927, 0.2039]], "relaxed_in": "r²SCAN+U (U = 2.4 eV on Ni)", "starting_structure": "a measured one from the Crystallography Open Database"}, "values": {"conductivity_W_per_m_K": null}, "ground_state": {"method": "r²SCAN+U", "program": "dft", "energy_above_hull_meV_per_atom": 0, "magnetic_order": "none"}, "notes_on_the_results": {"notes": ["The conductivity isn't settled, since at 600 K the calculated widths of its phonons are on average 29.4% of their frequencies, counting none as over 100%, and we trust this perturbation theory only up to 8%. Without four-phonon scattering, whose calculated rates are unsure once they are so high, the mean width would be 9.9%. The fitted force constants give no imaginary phonon.", "The solution itself came to 0.45 W/(m K), as a mean over directions. That and the figures below may be far off, and count as no values. In our tests, crystals that were too anharmonic mostly came out at 0.4 to 0.9 times their measured conductivities, but CuI at 4 times. The force constants were fitted to the forces in 62 randomly displaced supercells, with Born charges found by perturbation theory with r²SCAN+U.", "By direction, the solution came to 0.44 W/(m K) in the plane of a and b, and 0.47 along c.", "The heat capacity is 2.06 MJ/(m³ K). In displacements as large as classical thermal motion's, the cubic forces are 28% of the harmonic ones. The strongest bonds set that figure, which says little of a loosely held atom. Over all the modes, most of which carry little heat, the phonons' widths are on average 29.4% of their frequencies, and would be 9.9% without four-phonon scattering. Four-phonon collisions make 39% of the scattering of those that carry the heat.", "Half of the heat is carried by phonons below 26 cm⁻¹, and nine tenths below 135, in a spectrum that reaches 663 and whose widest gap runs from 355 to 520. Half is carried by free paths of over 2.6 nm, in modes that hold 0.52% of the heat capacity. Half is carried by phonons that are faster than 1.6 km/s, and half by those that live longer than 1.6 ps. These medians follow whichever modes still carry the heat, so more scattering can raise them.", "By frequency, in steps of 20 cm⁻¹ from zero, the shares of the heat are 29, 39, 11, 7, 1, 1, 2 and 4%, with 5% above 160. By branch, counted from the lowest at each wavevector, the first 6 carry 17, 24, 26, 2, 1 and 1%, and the other 60 together 28%.", "These are the 8 modes with the largest shares of the heat on this mesh of 441 wavevectors, each with its number of equivalent wavevectors, its frequency, speed and lifetime, and their joint share: branch 3 at q = (1/7, 0, 1/9), ×8, 26 cm⁻¹, 3.0 km/s, 2.5 ps, 5.3%; branch 2 at q = (1/7, 0, 0), ×4, 10 cm⁻¹, 1.8 km/s, 9.7 ps, 4.2%; branch 3 at q = (0, 0, 1/9), ×2, 20 cm⁻¹, 3.2 km/s, 5.5 ps, 4.0%; branch 2 at q = (1/7, 0, 1/9), ×8, 15 cm⁻¹, 1.7 km/s, 5.8 ps, 4.0%; branch 3 at q = (1/7, 0, 0), ×4, 15 cm⁻¹, 2.5 km/s, 4.7 ps, 4.0%; branch 1 at q = (1/7, 0, 0), ×4, 10 cm⁻¹, 1.8 km/s, 7.1 ps, 3.0%; branch 3 at q = (1/7, 1/7, 1/9), ×8, 32 cm⁻¹, 2.9 km/s, 1.6 ps, 2.9%; branch 3 at q = (1/7, 1/7, 0), ×4, 24 cm⁻¹, 2.9 km/s, 2.3 ps, 2.2%. The modes nearest Γ also stand for the longer waves that the mesh misses, so their shares, and those of the lowest frequencies, depend on the mesh. The four-phonon rates are sampled at random, so the lifetime and share of a mode that is scattered mostly that way can be far off.", "It would be 30% higher without four-phonon scattering, the same with one isotope of each element, and the same by relaxation times, which treat every collision as resisting the flow. Tunnelling between modes gives 73% of it, or 0.33 W/(m K), which is left out of the shares of the heat above. Our own correction for the longest sound waves, which phono3py's mesh samples poorly, gives 4% of the conductivity. In grains of 100 nm, whose walls scatter every phonon, it is 0.44 W/(m K), or 98% as much. That includes 0.33 W/(m K) of tunnelling, which was calculated again with the walls' scattering added to the modes' widths. Of the heat in those grains, tunnelling aside, half is carried below 29 cm⁻¹ and nine tenths below 137, and the lowest three branches carry 65%. With tunnelling, the conductivity within such a grain is 0.43 W/(m K) along a, 0.43 along b and 0.46 along c. Tunnelling isn't calculated again for the mean values without four-phonon scattering and with one isotope of each element, but is held at 0.33 W/(m K).", "By the fitted force constants, the lowest optical mode at Γ is 43 cm⁻¹, moving the atoms mostly perpendicular to c, with 81% of its kinetic energy on Cs (61% on Cs1 and 20% on Cs2) and 13% on F; and the lowest mode of the waves that double the cell, at M, is 15 cm⁻¹, moving the atoms mostly perpendicular to c, with 80% of its kinetic energy on Cs (61% on Cs1 and 19% on Cs2) and 20% on F. Under 40 cm⁻¹ the fit can be off by tens of cm⁻¹, and can hide a weak instability. A mode can be low because its atoms are heavy, so these shares needn't show which atom is held most loosely.", "At 600 K its phonons are strongly damped. Heat then also shifts their frequencies, which is left out, and can change the value by a third or more.", "A separate calculation of its harmonic spectrum, by frozen waves, found no imaginary mode at its own wavevectors."]}, "run_times": {"this_property": ["Drawing of randomly displaced supercells: 2 s on 4 vCPUs (Intel Xeon).", "r²SCAN+U single point, 66 runs: from 8 s (88 atoms, 4 k-points) to 2.2 min (110 atoms, 12 k-points) on 16 vCPUs, summing to 34 min.", "r²SCAN+U DFPT permittivity and Born charges with their ground state (22 atoms, 54 k-points, further k-points of its own for the field's response): 30 s on 16 vCPUs (Intel Xeon).", "phono3py and FourPhonon, phonon Boltzmann transport with three-phonon scattering and randomly sampled four-phonon processes, after a fit of force constants to given forces (22 atoms, 441 three-phonon q-points): 4.2 min on 16 vCPUs (Intel Xeon).", "Together these used 10 vCPU-hours."]}}